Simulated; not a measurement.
{"formula": "KAuCl2", "space_group": "R-3m", "property": "orbital make-up of the electronic states", "method": {"name": "r²SCAN+rVV10, with Löwdin's projections of the states", "program": "our DFT code", "known_error": "In our tests on 61 crystals, our DFT code and VASP agreed within 0.05 eV on a centre and 1 point on a share nine times in ten, but another choice of orbitals often changes a share by 10 to 60% of itself, and typically moves a centre by 0.1 eV, or by 0.3 for an early metal's d and 0.7 for a metal's p."}, "notes": ["Our DFT code projects the states on free atoms' orbitals, made orthogonal by Löwdin's method, and our own script averages over energy, so counts and shares are approximate.", "A shell's centre is the mean energy of the middle 80% of its filled states, over all its element's atoms, and its marks are the means around their 10% and 90% points. Its count includes its share of the bonds, so a formally empty shell has one too.", "Energies are from the valence-band top, and states are counted down to −12 eV, or −17 for K 3p and Cl 3p. A shell may have gaps between its marks, so its centre is a mean and needn't be a level. Weight in a distant band can pull a mark far out, and the centre too.", "The shares of the highest filled and the lowest empty state are means over any states that are degenerate with them. Those within 0.3 eV can differ, since a flatter band nearby can outweigh that state.", "These states are calculated without spin–orbit coupling, which would split Au 5d.", "The remaining notes are on the crystal's structure and ground state.", "In our tests on compounds of Rh, Ir, Pd, Pt or Au with oxygen or a halogen, the gap in r²SCAN+rVV10 was typically 30 to 50% narrower than HSE06's, which may itself be too wide.", "With spin–orbit coupling a gap in r²SCAN+rVV10 is usually too narrow, so it needn't be nearer the real one than the gap without."], "caution": "Some of these results are doubtful; see the notes after them.", "values": {"filled_shells": {"K 3p": {"electrons_per_atom": 6.0, "centre_eV": -11.83, "lower_mark_eV": -11.9, "upper_mark_eV": -11.8}, "Au 5d": {"electrons_per_atom": 9.6, "centre_eV": -1.23, "lower_mark_eV": -3.5, "upper_mark_eV": -0.2}, "Cl 3p": {"electrons_per_atom": 5.6, "centre_eV": -2.19, "lower_mark_eV": -4.1, "upper_mark_eV": -0.2}}, "shares_within_0.3_eV_of_the_valence_band_top_percent": {"Au 5d": 51, "Cl 3p": 44, "the rest": 5}, "shares_within_0.3_eV_of_the_conduction_band_bottom_percent": {"Cl 3p": 18, "Au 5d": 14, "the rest": 68}, "shares_of_the_highest_filled_state_percent": {"Cl 3p": 52, "Au 5d": 47, "the rest": 1}, "shares_of_the_lowest_empty_state_percent": {"Cl 3p": 15, "Au 5d": 15, "the rest": 70}}, "structure": {"cell": {"a": 4.718, "c": 22.251}, "sites": [["K", "3a", 0, 0, 0], ["Au", "3b", 0, 0, 0.5], ["Cl", "6c", 0, 0, 0.398]], "relaxed_in": "r²SCAN+rVV10", "starting_structure": "a calculated one from the Open Quantum Materials Database"}, "ground_state": {"method": "r²SCAN+rVV10", "program": "our DFT code", "energy_above_hull_meV_per_atom": 122, "magnetic_order": "none"}, "notes_on_the_results": {"notes": ["The highest energy at which K 3p holds most of the states is −11.74 eV, and the next band begins 6.65 eV above that.", "The rest of the states lies in shells that aren't named, such as most elements' outer s, or in no orbital, as between the atoms. At the conduction-band bottom it is so large that the named shells are a poor description. Most metals' empty p shells aren't projected on, so their neighbours' counts and shares take in part of that weight."]}, "run_times": {"this_property": ["Our DFT code, r²SCAN+rVV10 single point with density of states (4 atoms, 6×6×6 k-mesh, 14×14×14 k-mesh for the density of states): 8 s on 16 vCPUs (Intel Xeon)."]}}